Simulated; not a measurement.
{"formula": "Ba2RhO4", "space_group": "I4_1/acd", "property": "band gap", "method": {"name": "HSE06, without phonons or spin–orbit coupling", "program": "dft", "known_error": "In our tests HSE06 and r²SCAN disagreed on which magnets are half-metals, as on Co₂MnSi and Co₂FeSi, and we have no test of one spin's gap against measurement."}, "notes": ["HSE06 exaggerates a metal's splitting of the spins, and can make a half-metal of one that really has no such gap, or no moments.", "The calculation keeps the crystal's symmetry, so it could miss a gap that needs orbitals or charges to order, or atoms to pair.", "Spin–orbit coupling, which is left out, can open a gap in a partly filled 4d or 5d shell.", "An atomic sphere holds only a third to three quarters of a 4d or 5d ion's spin.", "The remaining notes are on the crystal's structure and ground state.", "Without a U, r²SCAN can turn an insulating oxide or halide with moments into a metal.", "r²SCAN can give a metal moments that are too large, or that the real one lacks, and can choose the wrong order."], "caution": "The crystal's structure or ground state is in some doubt; see the notes after the results.", "values": {"band_gap_eV": 0.0, "gap_of_one_spin_eV": 1.07, "sizes_of_the_largest_moments_within_atomic_spheres_μB": {"Rh": 0.5, "O": 0.15}}, "structure": {"origin_choice": 2, "cell": {"a": 5.66, "c": 26.705}, "sites": [["Ba", "16d", 0, 0.25, 0.0527], ["Rh", "8a", 0, 0.25, 0.375], ["O", "16d", 0, 0.25, 0.2983], ["O", "16f", 0.2351, 0.4851, 0.125]], "relaxed_in": "r²SCAN", "starting_structure": "a calculated one from the Alexandria database"}, "ground_state": {"method": "r²SCAN", "program": "dft", "energy_above_hull_meV_per_atom": 10, "band_gap_eV": 0.0, "magnetic_order": "ferromagnetic", "kind_of_order_is_decided_in_this_method": false}, "notes_on_the_results": {"notes": ["The bands touch, cross or nearly do, so any gap is under 0.05 eV.", "The band edges aren't followed once the gap has closed, so how far the bands overlap or have crossed is unknown.", "It is a half-metal in HSE06: the majority spin has a gap of 1.07 eV, with the Fermi level about 0.6 eV above the gap's lower edge.", "In r²SCAN it isn't a half-metal.", "The remaining notes are on the crystal's structure and ground state.", "The magnetic order is undecided, since the lowest states are too close to rank with confidence.", "The Rh ions lie on a symmetry axis and, by a rough count from the net moment, may have their d level partly filled. Uniform strains that split it led to no clearly lower state, but no run started from a Jahn–Teller distortion that alternates from ion to ion. So r²SCAN could have missed a gap that needs such a distortion, or an order of the orbitals or charges.", "The ground state leaves out spin–orbit coupling, which is strong on Rh, and can change or remove the moments, and with them the order and any gap."]}, "run_times": {"this_property": ["HSE06 single point with band energies, 6 runs (28 atoms, 49 k-points, spin-polarised): from 13 min (bands at 10 k-points) to 18 min (bands at 17 k-points) on 32 vCPUs (AMD EPYC), summing to 93 min.", "PBEsol+U single point, 4 runs (28 atoms, 9 k-points, spin-polarised): 8 to 17 s each on 4 vCPUs (AMD EPYC), summing to 53 s.", "PBEsol+U search for the lowest filling of the orbitals (28 atoms, 9 k-points, spin-polarised, light settings): 2.8 min on 4 vCPUs (AMD EPYC).", "Together these used 50 vCPU-hours."]}}